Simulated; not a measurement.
{"material": "amorphous SiO₂/largely crystalline HfO₂ with an oxide layer of 50% Ce and 50% Nb", "family": "dipole layers between amorphous silica and largely crystalline hafnia", "design": {"dopant": "Nb", "codopant": "Ce", "share": 50}, "added_cations_1e14_per_cm2": {"Ce": 3.63, "Nb": 3.63}, "method": "Learned potentials made this structure. NEP89 quenched the two films, and PET-MAD relaxed them, and then, with every mass set to 25 u, melted the middle of the stack at 5000 K, held it at 3200 K for 4.5 ps, cooled it to 1400 K in 9 ps and then to 100 K, and relaxed it. r²SCAN at 500 eV (PAW, Γ point, dipole correction) then relaxed it for up to 12 steps, towards 0.12 eV/Å. Atoms tagged 0 stayed where the potentials put them, and those tagged 2 moved as one body. The undoped stacks' and crystalline oxides' values were calculated beforehand in the DFT code, with the same PAW files. A threshold shift is the vacuum step of a blank, which is the same stack with a layer of HfO₂, less this stack's.", "check_against_measurements": "This method missed its check: for six elements, differences between mean shifts were 0.32 V off, where 0.25 was allowed and predicting no change gives 0.44. That supports a large change's direction, and not its size. The other quantities are unchecked. No measured shift was compared for Ce. No measured shift was compared for Nb.", "limits": "There is no silicon channel, gate metal or fixed charge, and the layer was put at the interface by hand. The potentials have no explicit long-range electrostatics. PET-MAD's energies favour large dipoles more than r²SCAN's do, so it probably exaggerates differences between layers. The slab's free faces can set its gap. The melt's height is fixed by an assumed volume for each oxide, which the added thickness mostly repeats.", "note": "This is one small glass. Its step scatters from glass to glass by 0.6 to 1.2 V, depending on the layer, so only the mean of many is a prediction. A state's shares are as the DFT code divides it among the atoms, and another division would give other shares.", "zero_of_the_shifts": "The blank only adds HfO₂ to HfO₂, which should shift nothing, yet its vacuum step lies 0.26 ± 0.05 V from that of the stack with no layer, for an unknown cause. So the zero of these shifts is unsure by about that much, and those from the blank were mostly more negative than the measured ones.", "threshold_shift_of_all_cells_V": {"mean": -0.477, "standard_error": 0.052, "cells": 123, "mean_from_the_stack_with_no_layer": -0.204}, "r2SCAN": {"vacuum_step_hafnia_less_silica_eV": 0.4, "slab_gap_eV": 1.047, "highest_filled_state_shares": {"Si": 0.0, "O": 0.94, "Hf": 0.06, "Nb": 0.0, "Ce": 0.0}, "lowest_empty_state_shares": {"Si": 0.0, "O": 0.05, "Hf": 0.0, "Nb": 0.0, "Ce": 0.95}, "threshold_shift_V": -0.797, "largest_force_left_eV_per_angstrom": 0.115, "dopants": {"Ce": {"effective_coordination_number": 5.98, "oxygen_bond_angstrom": 2.319, "share_of_its_oxygens_on_Si": 0.15, "share_of_its_oxygens_on_Hf": 0.8}, "Nb": {"effective_coordination_number": 5.15, "oxygen_bond_angstrom": 1.959, "share_of_its_oxygens_on_Si": 0.24, "share_of_its_oxygens_on_Hf": 0.71}}, "Si_O_Si_bridges": 43, "oxygens_on_one_Si": 10, "O_O_bonds": 0}, "structure_from_the_learned_potentials": {"cell_angstrom": [10.5, 10.5, 31.0], "elements": "Si O O Si Si Si Si O O Si Si O Si O O O O O O Si O O Si O O O O Si O Si O Si O O O O O O Si O O O Si O Si O Si Si O Si O Si Si O O Si O O O O O O O Si O Si O O O O O O O O O O Hf O O O O O O Hf Hf O Hf Hf Hf Hf O Hf O O Hf Hf Hf O O O O O O Hf Hf O O O O O O O Hf O O Hf O O O O O Hf O Hf O O O O O O O Hf O Hf O Hf Hf O O O Hf O Hf Hf O O O O Nb Ce O O O Ce Ce O O Nb O O Nb O O Nb O O O O O Ce", "tags": "11100111110010101000110110011010100010101011100001110010100110110111010111121121121111111211121121112122112111212211122121112212122112112111221111111111111111111111111111", "positions_angstrom": [[1.379, 10.498, 13.202], [4.067, 3.973, 11.169], [4.937, 6.894, 14.345], [3.596, 3.694, 6.855], [5.059, 10.08, 8.675], [7.674, 3.495, 12.664], [4.536, 3.223, 12.553], [6.173, 8.833, 11.764], [10.435, 10.022, 12.582], [1.338, 7.084, 11.887], [6.963, 6.134, 8.443], [6.933, 4.547, 8.733], [10.086, 9.32, 11.153], [4.485, 0.013, 5.465], [6.075, 3.692, 12.896], [4.47, 0.942, 7.979], [2.415, 10.423, 11.926], [0.477, 1.61, 8.122], [4.698, 9.013, 7.528], [1.615, 8.083, 7.314], [4.385, 1.605, 12.248], [10.191, 5.773, 9.586], [4.222, 6.594, 6.808], [0.129, 4.07, 11.617], [7.888, 3.439, 11.056], [10.227, 4.294, 7.465], [6.672, 10.283, 8.842], [5.968, 9.418, 13.267], [1.318, 1.507, 13.728], [5.058, 1.201, 6.462], [8.178, 2.266, 13.592], [3.952, 9.093, 6.064], [10.035, 10.416, 9.961], [4.401, 7.62, 5.528], [2.312, 8.982, 6.105], [0.42, 6.954, 7.242], [1.902, 5.888, 10.944], [8.428, 6.353, 7.74], [4.169, 3.05, 9.82], [5.656, 6.439, 7.551], [0.774, 8.239, 10.913], [4.059, 3.789, 8.403], [3.587, 0.678, 11.122], [3.125, 1.821, 10.055], [7.149, 3.207, 9.632], [4.502, 2.638, 6.011], [7.608, 0.792, 7.943], [0.862, 3.185, 7.939], [8.03, 2.126, 8.814], [7.265, 7.745, 11.242], [0.672, 4.396, 14.216], [0.793, 4.861, 10.372], [9.959, 5.845, 7.981], [2.048, 3.235, 6.839], [8.689, 8.504, 11.192], [10.395, 0.1, 8.376], [6.902, 7.043, 9.818], [1.39, 3.783, 9.366], [3.802, 5.15, 6.207], [4.359, 10.067, 10.159], [8.808, 6.994, 15.102], [8.996, 0.065, 7.514], [8.744, 4.486, 16.187], [7.268, 1.244, 14.519], [0.916, 9.347, 8.115], [10.263, 4.867, 12.975], [5.714, 2.513, 9.888], [4.445, 9.339, 13.752], [6.688, 1.162, 6.627], [6.719, 7.55, 16.856], [2.917, 7.122, 7.723], [7.214, 6.626, 12.45], [6.509, 8.357, 21.522], [8.811, 4.094, 18.61], [0.889, 0.765, 21.01], [6.789, 0.26, 25.535], [7.451, 3.042, 19.86], [4.647, 5.72, 17.396], [8.719, 6.036, 23.895], [3.87, 2.378, 21.403], [8.337, 0.462, 15.479], [9.983, 3.996, 23.154], [6.512, 3.422, 18.024], [7.117, 10.08, 20.712], [4.349, 5.185, 15.424], [6.393, 3.873, 21.216], [1.776, 9.891, 16.745], [5.5, 6.616, 20.799], [0.195, 2.376, 22.284], [5.317, 5.836, 24.404], [9.15, 7.563, 21.802], [5.665, 2.321, 22.416], [2.221, 7.119, 19.023], [3.629, 9.427, 24.363], [2.713, 1.549, 19.872], [10.343, 5.978, 22.576], [7.656, 7.614, 23.189], [1.516, 3.444, 20.915], [6.938, 8.609, 14.31], [3.347, 3.193, 18.821], [6.701, 4.837, 25.379], [2.632, 1.148, 16.194], [0.421, 7.537, 23.659], [5.549, 9.878, 24.344], [2.859, 8.67, 20.315], [9.062, 10.264, 20.94], [7.463, 2.702, 23.445], [6.205, 6.142, 22.626], [6.721, 6.024, 19.394], [0.399, 3.069, 16.339], [2.041, 2.499, 23.28], [3.59, 7.692, 21.942], [2.793, 0.571, 23.107], [6.115, 7.907, 24.515], [3.865, 5.317, 20.541], [7.296, 5.402, 17.581], [3.342, 3.69, 16.327], [6.434, 0.292, 22.727], [4.675, 4.123, 23.381], [0.925, 8.332, 20.904], [3.562, 6.568, 24.907], [3.022, 4.133, 22.231], [5.585, 10.255, 16.681], [0.229, 7.175, 19.246], [8.598, 9.293, 23.806], [9.942, 0.828, 23.25], [9.342, 2.871, 20.804], [8.954, 2.423, 25.484], [6.414, 1.433, 20.523], [1.89, 5.662, 22.872], [4.509, 1.314, 23.931], [0.116, 3.84, 19.458], [10.374, 0.185, 17.129], [8.231, 0.952, 24.365], [6.911, 9.408, 18.81], [10.243, 9.275, 22.499], [8.355, 4.079, 24.58], [8.662, 1.257, 18.777], [3.319, 10.42, 21.272], [0.493, 8.106, 16.643], [2.512, 7.695, 23.662], [1.508, 9.626, 23.411], [3.188, 5.184, 18.612], [1.947, 2.779, 15.099], [4.176, 0.714, 18.737], [1.826, 10.054, 18.842], [10.414, 5.644, 20.514], [4.64, 8.105, 19.383], [10.266, 0.323, 19.332], [0.015, 5.629, 16.131], [0.076, 6.456, 12.745], [3.46, 8.674, 16.452], [2.48, 7.569, 12.885], [4.752, 1.943, 17.201], [8.98, 2.316, 16.751], [0.788, 1.998, 18.84], [2.661, 6.312, 15.345], [7.117, 6.72, 14.354], [6.464, 5.276, 15.49], [6.507, 0.415, 13.38], [5.532, 8.77, 17.687], [1.086, 5.13, 18.129], [9.151, 6.608, 17.811], [3.296, 8.014, 14.57], [8.652, 4.693, 13.24], [9.752, 8.969, 18.878], [1.784, 9.54, 14.507], [3.679, 3.706, 13.85], [6.369, 2.126, 15.539], [8.946, 8.824, 16.755]]}, "structure_after_r2SCAN": {"cell_angstrom": [10.5, 10.5, 31.0], "elements": "Si O O Si Si Si Si O O Si Si O Si O O O O O O Si O O Si O O O O Si O Si O Si O O O O O O Si O O O Si O Si O Si Si O Si O Si Si O O Si O O O O O O O Si O Si O O O O O O O O O O Hf O O O O O O Hf Hf O Hf Hf Hf Hf O Hf O O Hf Hf Hf O O O O O O Hf Hf O O O O O O O Hf O O Hf O O O O O Hf O Hf O O O O O O O Hf O Hf O Hf Hf O O O Hf O Hf Hf O O O O Nb Ce O O O Ce Ce O O Nb O O Nb O O Nb O O O O O Ce", "tags": "11100111110010101000110110011010100010101011100001110010100110110111010111121121121111111211121121112122112111212211122121112212122112112111221111111111111111111111111111", "positions_angstrom": [[1.383, 10.503, 13.154], [4.102, 3.971, 11.162], [5.018, 6.915, 14.29], [3.596, 3.694, 6.855], [5.059, 10.08, 8.675], [7.732, 3.495, 12.622], [4.59, 3.192, 12.519], [6.204, 8.835, 11.692], [10.438, 9.986, 12.573], [1.372, 7.094, 11.82], [6.963, 6.134, 8.443], [6.933, 4.547, 8.733], [10.1, 9.31, 11.126], [4.485, 0.013, 5.465], [6.129, 3.634, 12.872], [4.47, 0.942, 7.979], [2.398, 10.433, 11.874], [0.477, 1.61, 8.122], [4.698, 9.013, 7.528], [1.615, 8.083, 7.314], [4.398, 1.582, 12.228], [10.187, 5.775, 9.583], [4.222, 6.594, 6.808], [0.151, 4.068, 11.589], [7.921, 3.475, 11.018], [10.227, 4.294, 7.465], [6.672, 10.283, 8.842], [6.031, 9.426, 13.194], [1.306, 1.509, 13.69], [5.058, 1.201, 6.462], [8.288, 2.245, 13.487], [3.952, 9.093, 6.064], [10.044, 10.431, 9.96], [4.401, 7.62, 5.528], [2.312, 8.982, 6.105], [0.42, 6.954, 7.242], [1.93, 5.891, 10.887], [8.428, 6.353, 7.74], [4.188, 3.049, 9.812], [5.656, 6.439, 7.551], [0.799, 8.251, 10.856], [4.059, 3.789, 8.403], [3.588, 0.676, 11.098], [3.134, 1.83, 10.042], [7.156, 3.212, 9.62], [4.502, 2.638, 6.011], [7.608, 0.792, 7.943], [0.862, 3.185, 7.939], [8.03, 2.126, 8.814], [7.291, 7.735, 11.21], [0.745, 4.415, 14.144], [0.802, 4.87, 10.351], [9.959, 5.845, 7.981], [2.048, 3.235, 6.839], [8.717, 8.481, 11.144], [10.395, 0.1, 8.376], [6.901, 7.04, 9.8], [1.39, 3.783, 9.366], [3.802, 5.15, 6.207], [4.353, 10.06, 10.15], [8.905, 6.973, 15.0], [8.996, 0.065, 7.514], [8.847, 4.437, 16.065], [7.398, 1.206, 14.406], [0.916, 9.347, 8.115], [10.298, 4.883, 12.931], [5.728, 2.506, 9.882], [4.502, 9.368, 13.661], [6.688, 1.162, 6.627], [6.853, 7.468, 16.662], [2.917, 7.122, 7.723], [7.247, 6.622, 12.416], [6.612, 8.282, 21.367], [8.898, 4.032, 18.47], [0.982, 0.713, 20.85], [6.894, 0.18, 25.38], [7.55, 2.965, 19.725], [4.714, 5.767, 17.287], [8.824, 5.956, 23.74], [3.976, 2.3, 21.261], [8.482, 0.387, 15.314], [10.088, 3.916, 22.999], [6.553, 3.406, 17.922], [7.207, 10.003, 20.567], [4.414, 5.203, 15.348], [6.523, 3.808, 21.079], [1.894, 9.907, 16.618], [5.598, 6.552, 20.661], [0.302, 2.304, 22.159], [5.421, 5.756, 24.25], [9.26, 7.48, 21.645], [5.768, 2.252, 22.27], [2.293, 7.062, 18.885], [3.734, 9.348, 24.208], [2.809, 1.5, 19.736], [10.444, 5.895, 22.444], [7.76, 7.534, 23.034], [1.622, 3.364, 20.756], [7.014, 8.622, 14.217], [3.471, 3.12, 18.702], [6.806, 4.758, 25.224], [2.78, 1.149, 16.063], [0.526, 7.457, 23.504], [5.654, 9.799, 24.19], [2.969, 8.609, 20.159], [9.154, 10.178, 20.776], [7.568, 2.623, 23.291], [6.305, 6.067, 22.466], [6.831, 6.0, 19.246], [0.525, 3.07, 16.249], [2.146, 2.419, 23.125], [3.689, 7.622, 21.768], [2.898, 0.491, 22.953], [6.219, 7.827, 24.36], [3.967, 5.247, 20.382], [7.404, 5.343, 17.46], [3.396, 3.738, 16.295], [6.539, 0.212, 22.573], [4.78, 4.043, 23.227], [1.018, 8.31, 20.749], [3.667, 6.488, 24.752], [3.128, 4.06, 22.078], [5.696, 10.169, 16.546], [0.309, 7.125, 19.166], [8.702, 9.214, 23.652], [10.046, 0.748, 23.095], [9.445, 2.754, 20.648], [9.058, 2.343, 25.33], [6.516, 1.359, 20.354], [1.994, 5.582, 22.718], [4.614, 1.234, 23.777], [0.199, 3.774, 19.336], [10.49, 0.17, 16.934], [8.336, 0.872, 24.211], [7.025, 9.316, 18.661], [10.345, 9.199, 22.37], [8.46, 3.999, 24.425], [8.762, 1.188, 18.577], [3.412, 10.355, 21.109], [0.58, 8.102, 16.439], [2.617, 7.615, 23.508], [1.612, 9.546, 23.256], [3.266, 5.114, 18.467], [2.059, 2.772, 15.015], [4.252, 0.641, 18.575], [1.898, 10.017, 18.707], [10.513, 5.565, 20.386], [4.736, 8.07, 19.225], [10.379, 0.267, 19.218], [0.115, 5.613, 16.05], [0.112, 6.468, 12.68], [3.532, 8.655, 16.341], [2.53, 7.586, 12.795], [4.877, 1.918, 17.097], [9.129, 2.24, 16.608], [0.867, 1.943, 18.673], [2.718, 6.304, 15.214], [7.182, 6.726, 14.322], [6.532, 5.22, 15.38], [6.576, 0.427, 13.278], [5.652, 8.678, 17.534], [1.17, 5.064, 18.008], [9.285, 6.571, 17.687], [3.368, 8.016, 14.466], [8.69, 4.702, 13.204], [9.867, 8.93, 18.691], [1.851, 9.55, 14.429], [3.741, 3.671, 13.82], [6.568, 2.072, 15.493], [9.077, 8.822, 16.574]]}, "run_times": ["melt and quench of 2 cells with the learned potential PET-MAD, 64 runs (170 atoms): 2,594 to 6,460 s each on 4 vCPUs (AMD EPYC, Intel Xeon).", "r²SCAN relaxation, 128 runs (170 atoms): 470 to 13,228 s each on 16 vCPUs (AMD EPYC, Intel Xeon).", "HSE06 single point, 4 runs (170 atoms): 803 to 1,091 s each on 16 vCPUs (AMD EPYC)."]}